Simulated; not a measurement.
{"formula": "YMgPt", "space_group": "Pnma", "property": "optical response and colour of a metal", "method": {"name": "r²SCAN", "program": "dft", "known_error": "In our tests on 21 metals, its reflectance near 633 nm missed the measured one by 4 percentage points in the median, but by 19 to 28 in copper, TiN and AuAl₂, and in an earlier test by 38 in VN."}, "notes": ["The spectrum is that of independent particles, without local fields or spin–orbit coupling. The free electrons' damping isn't calculated, but taken as 0.1 eV. The transitions between bands are smeared by 0.1 eV, and their lifetimes, which would smooth peaks and dips, are left out.", "A reflectance is a flat surface's at normal incidence, and the colour is that of its mirror reflection in daylight. They and ε are means over polarisations. The film is free-standing and has that mean ε, and the sunlight is AM1.5G. The sphere is far smaller than the wavelength, and a value for a range is a mean over photon energy.", "The lowest plasmon is taken as the first energy at which ε₁ rises through zero with an ε₂ under 2, or under 5 if that zero is sharp. The strongest peak of energy loss can lie far higher. Over 8 eV ε₁ often grazes zero, so the plasmon can be many eV wide, and another zero could have counted. Its energy hasn't been tested against measurement."], "values": {"unscreened_plasma_energy_of_free_electrons_eV": 3.69, "least_unscreened_plasma_energy_over_polarisations_eV": 2.84, "polarisation_of_plasmon_and_onset": "along b", "lowest_plasmon_eV": 12.6, "interband_onset_eV": null, "reflectance_percent": {"450 nm": 51, "550 nm": 60, "633 nm": 61, "650 nm": 61}, "permittivity_at_633_nm": {"ε1": -6.7, "ε2": 18}, "interband_ε2": {"0.5 eV": 68, "0.75 eV": 52, "1 eV": 39, "1.25 eV": 31, "1.5 eV": 24, "2 eV": 17, "3 eV": 7.3, "5 eV": 5.5}, "plasmonic_quality_−ε1/ε2_at_633_nm": 0.37, "colour_CIELAB": {"L*": 82, "a*": -3, "b*": 7, "C*": 8}, "sunlight_absorbed_by_an_opaque_piece_percent": 38, "daylight_through_a_10_nm_film_percent": 28, "width_of_hyperbolic_range_eV": 0.0, "absorption_of_a_small_sphere_in_water_um2_per_um3": {"400 to 700 nm": 24, "700 to 1350 nm": 5.0}, "mean_interband_ε2_from_800_to_2500_nm": 41}, "structure": {"cell": {"a": 7.083, "b": 4.201, "c": 8.555}, "sites": [["Y", "4c", 0.04, 0.25, 0.1761], ["Mg", "4c", 0.134, 0.25, 0.5597], ["Pt", "4c", 0.2487, 0.25, 0.8742]], "relaxed_in": "r²SCAN", "starting_structure": "a calculated one from the Alexandria database"}, "ground_state": {"method": "r²SCAN", "program": "dft", "energy_above_hull_meV_per_atom": 0, "magnetic_order": "none"}, "notes_on_the_results": {"notes": ["The free electrons' plasma energy is 3.69 eV (3.7 along a, 4.3 along b and 2.8 along c). The plasmon is given for light polarised along b, where the crystal conducts best. That polarisation's ε₁ first rises through zero at 3.27 eV, but with an ε₂ of 6.9 that is too damped to count as a plasmon. The lowest zero that is sharp, or has little loss, is the plasmon at 12.60 eV.", "Up to 8 eV, the mean ε₂ of the transitions between bands has a local peak of 9.2 at 4.0 eV. For light polarised along b, the ε₂ of the transitions between bands is already over 1 at 0.3 eV, the lowest energy that is looked at, so no onset is given. A clear window, in which it stays under 1 just above the plasmon, is looked for only where the plasmon lies under 5 eV.", "At 633 nm, depending on the polarisation, it reflects 59% along a, 61% along b and 62% along c, a contrast of 2 points by the unrounded values.", "Between 0.5 and 5 eV, a small sphere of it in water absorbs with its most prominent peak at 3.08 eV, where its cross-section for each volume is 44 μm² per μm³ and ε is −3.0 + 6.3i for the polarisation that absorbs most. By 5 eV that cross-section has risen further, to 80. The sphere's plasmon needs ε₁ near −3.5 and a small ε₂.", "From 3.07 eV to 4.06 eV, ε₁ is negative for one polarisation and positive for another, and that is the widest of several such stretches. But to count as hyperbolic it has to be larger in size than ε₂ in both, and no such range is 0.05 eV wide. Within that stretch it comes nearest at 3.24 eV, where ε is 0.92 + 9.2i along a, −0.29 + 6.8i along b and −1.2 + 6.3i along c."]}, "run_times": {"this_property": ["r²SCAN single point with independent-particle optics (12 atoms, 240 k-points, 120-point k-mesh for the optics, 193 bands, k·p interpolation between the k-points): 1.9 min on 4 vCPUs (AMD EPYC)."]}}